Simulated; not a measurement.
{"material": "amorphous SiO₂/largely crystalline HfO₂ with an oxide layer of 50% Sm and 50% Ti", "family": "dipole layers between amorphous silica and largely crystalline hafnia", "design": {"dopant": "Ti", "codopant": "Sm", "share": 50}, "added_cations_1e14_per_cm2": {"Sm": 3.63, "Ti": 3.63}, "method": "Learned potentials made this structure. NEP89 quenched the two films, and PET-MAD relaxed them, and then, with every mass set to 25 u, melted the middle of the stack at 5000 K, held it at 3200 K for 4.5 ps, cooled it to 1400 K in 9 ps and then to 100 K, and relaxed it. r²SCAN in our DFT code at 500 eV (PAW, Γ point, dipole correction) then relaxed it for up to 12 steps, towards 0.12 eV/Å. Atoms tagged 0 stayed where the potentials put them, and those tagged 2 moved as one body. The undoped stacks' and crystalline oxides' values were calculated beforehand in our DFT code, with the same PAW files. A threshold shift is the vacuum step of a blank, which is the same stack with a layer of HfO₂, less this stack's. The learned potential is poor for open 4f shells, so it melted Y in place of Sm, and only the DFT relaxation tells the two apart. There Sm is trivalent, with its 4f electrons held in the core, so their levels are left out of the gap.", "check_against_measurements": "This method missed its check: for six elements, differences between mean shifts were 0.32 V off, where 0.25 was allowed and predicting no change gives 0.44. That supports a large change's direction, and not its size. The other quantities are unchecked. No measured shift was compared for Sm. Measured with Ti alone, in other stacks: about +0.25 V for 1 nm of its oxide (Maeng et al., Applied Physics Letters 96, 082905, 2010).", "limits": "There is no silicon channel, gate metal or fixed charge, and the layer was put at the interface by hand. The potentials have no explicit long-range electrostatics. PET-MAD's energies favour large dipoles more than r²SCAN's do, so it probably exaggerates differences between layers. The slab's free faces can set its gap. The melt's height is fixed by an assumed volume for each oxide, which the added thickness mostly repeats.", "note": "This is one small glass. Its step scatters from glass to glass by 0.6 to 1.2 V, depending on the layer, so only the mean of many is a prediction. A state's shares are as our DFT code divides it among the atoms, and another division would give other shares.", "caution": "Some of these results are doubtful; see the notes after them.", "zero_of_the_shifts": "The blank only adds HfO₂ to HfO₂, which should shift nothing, yet its vacuum step lies 0.26 ± 0.05 V from that of the stack with no layer, for an unknown cause. So the zero of these shifts is unsure by about that much, and those from the blank were mostly more negative than the measured ones. This layer's mean shift is negative from the blank and positive from the stack with no layer, so the calculation doesn't show which way it moves a threshold.", "threshold_shift_of_all_cells_V": {"mean": -0.202, "standard_error": 0.065, "cells": 126, "mean_from_the_stack_with_no_layer": 0.062}, "r2SCAN": {"vacuum_step_hafnia_less_silica_eV": -1.659, "slab_gap_eV": 3.707, "highest_filled_state_shares": {"O": 0.94, "Si": 0.02, "Hf": 0.01, "Sm": 0.01, "Ti": 0.02}, "lowest_empty_state_shares": {"O": 0.21, "Si": 0.02, "Hf": 0.0, "Sm": 0.0, "Ti": 0.77}, "threshold_shift_V": 0.231, "largest_force_left_eV_per_angstrom": 0.098, "dopants": {"Sm": {"effective_coordination_number": 6.04, "oxygen_bond_angstrom": 2.358, "share_of_its_oxygens_on_Si": 0.26, "share_of_its_oxygens_on_Hf": 0.68}, "Ti": {"effective_coordination_number": 3.84, "oxygen_bond_angstrom": 1.82, "share_of_its_oxygens_on_Si": 0.5, "share_of_its_oxygens_on_Hf": 0.14}}, "Si_O_Si_bridges": 41, "oxygens_on_one_Si": 14, "O_O_bonds": 0}, "structure_from_the_learned_potentials": {"cell_angstrom": [10.5, 10.5, 29.0], "elements": "O Si Si Si O O O Si O O O Si Si O Si O Si Si Si O Si O O Si O O O Si Si O O O O O Si O O Si O O Si O O O O Si O O Si O O O O Si O Si O O O Si Si O O Si O O O O O O O O O O O O O O O Hf O O O Hf O O O Hf O O Hf O Hf O O O O Hf O O O Hf O O Hf O O Hf Hf Hf O O O Hf O Hf O O O O O Hf Hf Hf Hf O O O Hf Hf O O Hf O O O Hf Hf Hf O Hf O O O Sm O Sm O O Ti Sm O O O O Ti O Sm Ti O O O O O Ti O", "tags": "0011110000011011100100011010011000111010011111001101010011111000110111101221211111121212122121112112222112212112212122121212211112221222112122211111111111111111111111", "positions_angstrom": [[3.377, 3.662, 5.896], [4.443, 4.417, 6.88], [7.237, 6.7, 9.026], [2.449, 1.494, 10.685], [9.37, 9.129, 14.176], [2.42, 9.308, 13.923], [4.053, 10.207, 8.345], [3.452, 9.07, 7.342], [10.32, 10.194, 5.71], [0.429, 7.787, 6.993], [9.6, 4.135, 7.208], [3.028, 9.615, 12.466], [4.997, 10.46, 9.655], [0.727, 4.237, 5.252], [6.558, 9.638, 15.886], [3.955, 0.935, 10.405], [9.739, 7.445, 10.465], [1.226, 7.245, 8.341], [0.24, 4.218, 8.326], [6.444, 5.254, 13.015], [5.361, 7.169, 6.824], [0.87, 9.965, 8.165], [9.397, 2.346, 5.219], [8.571, 8.805, 12.812], [1.073, 1.22, 9.859], [4.699, 8.564, 6.438], [7.604, 9.819, 11.809], [9.644, 3.925, 5.621], [10.428, 0.563, 8.84], [2.668, 8.394, 11.421], [9.111, 0.129, 9.665], [4.219, 6.012, 6.757], [7.773, 5.666, 7.852], [6.551, 6.678, 5.832], [9.349, 4.378, 11.004], [7.695, 3.067, 16.717], [10.133, 3.73, 9.727], [0.819, 9.331, 6.664], [1.41, 9.044, 19.826], [2.749, 7.837, 8.18], [1.814, 3.294, 6.099], [6.627, 6.33, 10.492], [3.194, 1.445, 17.997], [2.232, 0.571, 12.102], [7.539, 2.891, 13.831], [3.149, 6.809, 11.593], [6.019, 4.172, 6.487], [0.948, 5.666, 8.438], [7.844, 0.488, 10.645], [6.495, 0.662, 9.718], [9.992, 1.498, 7.586], [9.745, 1.436, 13.708], [1.41, 1.772, 5.688], [3.779, 4.256, 10.017], [2.364, 9.515, 6.214], [7.235, 5.285, 6.342], [2.259, 6.075, 12.717], [2.72, 3.117, 10.591], [0.601, 7.812, 9.708], [8.799, 2.417, 12.918], [6.447, 4.981, 11.43], [4.112, 3.984, 8.405], [5.928, 7.349, 8.352], [10.37, 1.303, 6.005], [5.143, 4.162, 10.892], [9.735, 3.672, 12.394], [1.483, 3.366, 7.697], [8.5, 7.65, 9.411], [5.354, 9.019, 10.294], [7.752, 4.192, 10.856], [3.19, 5.784, 10.296], [8.346, 4.826, 5.226], [10.489, 4.003, 17.891], [3.242, 5.2, 21.964], [10.241, 10.449, 21.961], [8.524, 1.301, 20.133], [6.741, 7.727, 21.773], [1.496, 3.899, 19.897], [7.016, 0.5, 15.16], [3.229, 7.928, 19.637], [4.892, 6.527, 20.09], [3.138, 9.347, 18.107], [1.2, 9.73, 16.302], [10.242, 3.726, 23.349], [10.107, 9.201, 18.101], [8.49, 2.432, 23.721], [8.365, 3.746, 19.424], [1.492, 1.062, 22.243], [7.346, 7.739, 12.956], [4.991, 7.684, 23.729], [3.242, 3.724, 23.346], [6.748, 6.327, 18.262], [4.993, 1.061, 22.243], [10.306, 6.608, 17.978], [1.492, 6.547, 20.053], [9.721, 8.407, 11.748], [3.24, 2.473, 21.76], [8.524, 0.02, 18.442], [4.858, 1.375, 20.126], [1.495, 4.872, 23.78], [3.242, 10.446, 21.958], [8.492, 6.318, 22.26], [1.491, 2.432, 23.714], [10.177, 1.239, 18.143], [1.446, 5.292, 18.388], [8.492, 10.129, 23.777], [10.242, 5.202, 21.968], [6.778, 7.641, 19.728], [10.241, 8.981, 23.356], [1.331, 10.41, 18.283], [3.238, 6.663, 18.004], [4.992, 2.431, 23.715], [10.234, 2.477, 21.762], [6.489, 6.357, 14.726], [4.992, 4.871, 23.779], [10.151, 7.827, 19.647], [10.233, 7.728, 21.774], [8.489, 7.686, 23.735], [7.746, 9.296, 16.966], [6.74, 2.475, 21.761], [3.099, 4.056, 17.885], [8.491, 1.065, 22.246], [6.797, 2.556, 19.66], [4.994, 6.313, 22.257], [6.743, 3.724, 23.348], [8.277, 9.053, 19.764], [5.174, 9.011, 19.546], [8.323, 6.357, 15.612], [4.786, 0.135, 18.415], [3.242, 8.98, 23.352], [6.744, 5.2, 21.965], [1.493, 10.127, 23.774], [10.218, 2.75, 19.53], [4.991, 10.127, 23.775], [1.489, 7.685, 23.727], [8.494, 4.873, 23.781], [4.928, 5.407, 18.033], [3.18, 2.719, 19.605], [6.742, 8.979, 23.355], [1.539, 1.346, 20.005], [1.492, 6.314, 22.257], [6.743, 10.447, 21.961], [3.239, 7.725, 21.772], [8.55, 6.582, 20.193], [8.464, 4.995, 17.429], [4.033, 6.781, 14.88], [0.865, 0.347, 14.375], [9.734, 5.937, 11.016], [4.966, 2.501, 15.734], [6.781, 2.322, 15.393], [9.928, 7.996, 16.068], [5.738, 5.221, 16.238], [5.083, 9.953, 16.555], [6.178, 8.299, 15.105], [2.625, 4.289, 15.254], [3.235, 2.813, 16.162], [8.233, 1.753, 11.524], [3.183, 8.596, 15.887], [5.785, 8.469, 11.962], [4.647, 9.712, 12.696], [2.207, 1.649, 15.417], [1.401, 6.998, 15.554], [4.683, 7.045, 12.122], [5.226, 3.776, 19.23], [2.507, 5.933, 14.542], [6.676, 0.998, 18.305]]}, "structure_after_r2SCAN": {"cell_angstrom": [10.5, 10.5, 29.0], "elements": "O Si Si Si O O O Si O O O Si Si O Si O Si Si Si O Si O O Si O O O Si Si O O O O O Si O O Si O O Si O O O O Si O O Si O O O O Si O Si O O O Si Si O O Si O O O O O O O O O O O O O O O Hf O O O Hf O O O Hf O O Hf O Hf O O O O Hf O O O Hf O O Hf O O Hf Hf Hf O O O Hf O Hf O O O O O Hf Hf Hf Hf O O O Hf Hf O O Hf O O O Hf Hf Hf O Hf O O O Sm O Sm O O Ti Sm O O O O Ti O Sm Ti O O O O O Ti O", "tags": "0011110000011011100100011010011000111010011111001101010011111000110111101221211111121212122121112112222112212112212122121212211112221222112122211111111111111111111111", "positions_angstrom": [[3.377, 3.662, 5.896], [4.443, 4.417, 6.88], [7.208, 6.672, 9.027], [2.426, 1.46, 10.685], [9.164, 9.092, 14.106], [2.274, 9.102, 13.806], [4.053, 10.207, 8.345], [3.452, 9.07, 7.342], [10.32, 10.194, 5.71], [0.429, 7.787, 6.993], [9.6, 4.135, 7.208], [2.934, 9.533, 12.412], [4.968, 10.427, 9.659], [0.727, 4.237, 5.252], [6.215, 9.428, 15.697], [3.933, 0.904, 10.423], [9.71, 7.415, 10.455], [1.226, 7.245, 8.341], [0.24, 4.218, 8.326], [6.374, 5.132, 12.913], [5.361, 7.169, 6.824], [0.87, 9.965, 8.165], [9.397, 2.346, 5.219], [8.426, 8.773, 12.718], [1.041, 1.218, 9.868], [4.699, 8.564, 6.438], [7.525, 9.811, 11.738], [9.644, 3.925, 5.621], [10.428, 0.563, 8.84], [2.641, 8.334, 11.324], [9.095, 0.087, 9.625], [4.219, 6.012, 6.757], [7.773, 5.666, 7.852], [6.551, 6.678, 5.832], [9.3, 4.357, 10.975], [7.382, 2.644, 16.531], [10.153, 3.725, 9.739], [0.819, 9.331, 6.664], [1.049, 8.754, 19.708], [2.749, 7.837, 8.18], [1.814, 3.294, 6.099], [6.533, 6.278, 10.457], [2.897, 1.209, 17.906], [2.159, 0.496, 12.065], [7.224, 2.759, 13.656], [3.081, 6.749, 11.56], [6.019, 4.172, 6.487], [0.948, 5.666, 8.438], [7.806, 0.454, 10.565], [6.461, 0.612, 9.648], [9.992, 1.498, 7.586], [9.484, 1.435, 13.723], [1.41, 1.772, 5.688], [3.75, 4.207, 9.998], [2.364, 9.515, 6.214], [7.235, 5.285, 6.342], [2.096, 6.001, 12.588], [2.687, 3.082, 10.583], [0.567, 7.798, 9.701], [8.593, 2.392, 12.856], [6.405, 4.894, 11.332], [4.112, 3.984, 8.405], [5.928, 7.349, 8.352], [10.37, 1.303, 6.005], [5.111, 4.047, 10.853], [9.541, 3.674, 12.413], [1.483, 3.366, 7.697], [8.456, 7.625, 9.434], [5.288, 8.98, 10.301], [7.719, 4.167, 10.705], [3.2, 5.741, 10.264], [8.346, 4.826, 5.226], [10.151, 3.715, 17.776], [2.868, 4.918, 21.847], [9.866, 10.167, 21.844], [8.183, 1.014, 20.014], [6.366, 7.445, 21.656], [1.142, 3.628, 19.784], [6.61, 0.231, 14.844], [2.874, 7.653, 19.526], [4.519, 6.232, 19.974], [2.81, 9.112, 18.046], [0.908, 9.423, 16.211], [9.867, 3.444, 23.232], [9.759, 8.942, 18.009], [8.115, 2.15, 23.604], [8.005, 3.449, 19.302], [1.117, 0.78, 22.126], [7.216, 7.707, 12.882], [4.616, 7.402, 23.612], [2.868, 3.442, 23.229], [6.348, 6.153, 18.112], [4.618, 0.78, 22.126], [9.968, 6.33, 17.872], [1.133, 6.261, 19.937], [9.648, 8.391, 11.728], [2.865, 2.191, 21.643], [8.176, -0.228, 18.284], [4.502, 1.123, 20.032], [1.121, 4.59, 23.663], [2.867, 10.164, 21.841], [8.117, 6.036, 22.144], [1.116, 2.15, 23.597], [9.837, 0.973, 18.01], [1.083, 5.014, 18.271], [8.117, 9.847, 23.66], [9.868, 4.92, 21.851], [6.403, 7.388, 19.624], [9.866, 8.7, 23.239], [0.985, 10.129, 18.166], [2.905, 6.424, 17.867], [4.617, 2.149, 23.598], [9.859, 2.195, 21.645], [6.112, 6.122, 14.622], [4.617, 4.589, 23.662], [9.779, 7.543, 19.527], [9.858, 7.447, 21.658], [8.114, 7.404, 23.618], [7.461, 9.134, 16.716], [6.366, 2.193, 21.644], [2.755, 3.812, 17.754], [8.116, 0.783, 22.129], [6.446, 2.27, 19.564], [4.619, 6.032, 22.14], [6.368, 3.442, 23.232], [7.884, 8.78, 19.578], [4.806, 8.743, 19.477], [7.934, 6.171, 15.47], [4.444, -0.119, 18.343], [2.867, 8.698, 23.236], [6.369, 4.918, 21.848], [1.118, 9.845, 23.657], [9.867, 2.467, 19.404], [4.616, 9.845, 23.658], [1.114, 7.404, 23.61], [8.119, 4.591, 23.664], [4.586, 5.144, 17.903], [2.824, 2.459, 19.493], [6.367, 8.698, 23.238], [1.188, 1.073, 19.88], [1.117, 6.033, 22.14], [6.368, 10.165, 21.844], [2.865, 7.443, 21.655], [8.17, 6.308, 20.074], [8.046, 4.689, 17.241], [3.784, 6.354, 14.842], [0.581, 0.12, 14.237], [9.695, 5.916, 11.029], [4.646, 2.231, 15.572], [6.448, 2.053, 15.162], [9.622, 7.753, 15.945], [5.526, 4.883, 16.156], [4.814, 9.742, 16.494], [5.728, 8.085, 14.953], [2.28, 3.947, 15.046], [2.941, 2.564, 16.065], [8.181, 1.744, 11.405], [2.976, 8.293, 15.804], [5.658, 8.427, 11.978], [4.537, 9.691, 12.684], [1.905, 1.34, 15.463], [1.129, 6.67, 15.414], [4.579, 6.978, 12.203], [4.906, 3.51, 19.071], [2.217, 5.623, 14.4], [6.327, 0.724, 18.226]]}, "notes_on_the_results": {"known_limit": "Where our DFT code holds a lanthanide's 4f shell in the core, it uses pslibrary's PAW files with an added f projector. That projector was set by agreement with VASP, so a repeat in VASP isn't wholly independent. "}, "run_times": ["melt and quench of 2 cells with the learned potential PET-MAD, 64 runs (166 atoms): 2,433 to 7,972 s each on 4 vCPUs (AMD EPYC, Intel Xeon).", "r²SCAN relaxation in our DFT code, 128 runs (166 atoms): 126 to 1,040 s each on 16 vCPUs (AMD EPYC, Intel Xeon).", "HSE06 single point in our DFT code, 4 runs (166 atoms): 474 to 921 s each on 16 vCPUs (AMD EPYC)."]}